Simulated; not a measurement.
{"formula": "CrPt2Au", "space_group": "P4/mmm", "property": "optical response and colour of a metal", "method": {"name": "r²SCAN", "program": "dft", "known_error": "In our tests on 21 metals, its reflectance near 633 nm missed the measured one by 4 percentage points in the median, but by 19 to 28 in copper, TiN and AuAl₂, and in an earlier test by 38 in VN."}, "notes": ["The spectrum is that of independent particles, without local fields or spin–orbit coupling. The free electrons' damping isn't calculated, but taken as 0.1 eV. The transitions between bands are smeared by 0.1 eV, and their lifetimes, which would smooth peaks and dips, are left out.", "A reflectance is a flat surface's at normal incidence, and the colour is that of its mirror reflection in daylight. They and ε are means over polarisations. The film is free-standing and has that mean ε, and the sunlight is AM1.5G. The sphere is far smaller than the wavelength, and a value for a range is a mean over photon energy.", "r²SCAN puts the filled d bands of Au too high, so any transitions from them begin too low, in a true metal by some tenths of an eV. These are the figures of the magnetic order that is given, and can change much with that order. The plasma energy and colour can be far off if the moments are false.", "The lowest plasmon is taken as the first energy at which ε₁ rises through zero with an ε₂ under 2, or under 5 if that zero is sharp. The strongest peak of energy loss can lie far higher. Over 8 eV ε₁ often grazes zero, so the plasmon can be many eV wide, and another zero could have counted. Its energy hasn't been tested against measurement.", "The remaining notes are on the crystal's structure and ground state.", "r²SCAN puts the magnetic metals Cr, Fe and Co too low in energy beside many of their compounds, so one that has been made can seem unstable, most of all where that element is among its competing phases.", "r²SCAN can give a metal moments that are too large, or that the real one lacks, and can choose the wrong order."], "values": {"unscreened_plasma_energy_of_free_electrons_eV": 5.12, "least_unscreened_plasma_energy_over_polarisations_eV": 4.86, "polarisation_of_plasmon_and_onset": "none, as they are those of the mean ε", "lowest_plasmon_eV": 21.95, "interband_onset_eV": null, "reflectance_percent": {"450 nm": 66, "550 nm": 64, "633 nm": 60, "650 nm": 59}, "permittivity_at_633_nm": {"ε1": 4.2, "ε2": 33}, "interband_ε2": {"0.5 eV": 66, "0.75 eV": 46, "1 eV": 27, "1.25 eV": 23, "1.5 eV": 20, "2 eV": 33, "3 eV": 15, "5 eV": 6.9}, "colour_CIELAB": {"L*": 83, "a*": -1, "b*": -2, "C*": 2}, "sunlight_absorbed_by_an_opaque_piece_percent": 36, "daylight_through_a_10_nm_film_percent": 13, "width_of_hyperbolic_range_eV": 0.0, "absorption_of_a_small_sphere_in_water_um2_per_um3": {"400 to 700 nm": 10, "700 to 1350 nm": 5.2}, "mean_interband_ε2_from_800_to_2500_nm": 35}, "structure": {"cell": {"a": 3.97, "c": 3.92}, "sites": [["Cr", "1a", 0, 0, 0], ["Pt", "2e", 0, 0.5, 0.5], ["Au", "1c", 0.5, 0.5, 0]], "relaxed_in": "r²SCAN", "starting_structure": "a calculated one from the Alexandria database"}, "ground_state": {"method": "r²SCAN", "program": "dft", "energy_above_hull_meV_per_atom": 87, "magnetic_order": "ferromagnetic"}, "notes_on_the_results": {"notes": ["The free electrons' plasma energy is 5.12 eV (5.2 across c and 4.9 along c). The mean ε₁ first rises through zero at 1.44 eV, but with an ε₂ of 21 that is too damped to count as a plasmon. The lowest zero that is sharp, or has little loss, is the plasmon at 21.95 eV.", "Up to 8 eV, the mean ε₂ of the transitions between bands has a local peak of 34 at 2.1 eV. It is already over 1 at 0.3 eV, the lowest energy that is looked at, so no onset is given. A clear window, in which it stays under 1 just above the plasmon, is looked for only where the plasmon lies under 5 eV.", "At 633 nm, depending on the polarisation, it reflects 61% across c and 58% along c, a contrast of 2 points by the unrounded values.", "Between 0.5 and 5 eV, a small sphere of it in water absorbs with its most prominent peak at 1.48 eV, where its cross-section for each volume is 7.1 μm² per μm³ and ε is 0.45 + 21i for the polarisation that absorbs most. By 5 eV that cross-section has risen further, to 75. The sphere's plasmon needs ε₁ near −3.5 and a small ε₂.", "From 6.55 eV to 6.81 eV, ε₁ is negative for one polarisation and positive for another, and that is the widest of several such stretches. But to count as hyperbolic it has to be larger in size than ε₂ in both, and no such range is 0.05 eV wide. Within that stretch it comes nearest at 6.68 eV, where ε is 0.08 + 4.6i across c and −0.79 + 4.1i along c."]}, "run_times": {"this_property": ["r²SCAN single point with independent-particle optics (4 atoms, 3,456 k-points, 73 bands, k·p interpolation between the k-points, spin-polarised): 2.9 min on 4 vCPUs (Intel Xeon)."]}}